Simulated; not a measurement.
{"title": "Si₃H₈(g) → Si₂H₅* + SiH₃*, at the two atoms of one dimer (bare Ge and bare Sn) on otherwise H-covered Ge(001)-2×1", "sort": "dissociative adsorption", "process": "epitaxy on Ge from the vapour, or its doping, pretreatment or contamination", "equation": "Si₃H₈(g) → Si₂H₅* + SiH₃*", "surface": "H-covered Ge(001)-2×1: rows of dimers, eight to a cell. Each dangling bond bears H, except at the reacting site. The site is the two atoms of one dimer (Ge and Sn), which are bare. What it costs to uncover a site isn't counted. In the equation, * marks a group on the surface.", "molecules": ["trisilane"], "series": [{"series": "dissociative adsorption, as the site's atoms change (reaction: Si₃H₈(g) → Si₂H₅* + SiH₃*; crystal: Ge; face: (001)-2×1; cover of the other sites: H; site: the two atoms of one dimer)", "what_changes": "the site's atoms", "here": "at the two atoms of one dimer (bare Ge and bare Sn)"}, {"series": "dissociative adsorption, as the reaction changes (crystal: Ge; face: (001)-2×1; cover of the other sites: H; at the two atoms of one dimer (bare Ge and bare Sn))", "what_changes": "the reaction", "here": "Si₃H₈(g) → Si₂H₅* + SiH₃*"}, {"series": "dissociative adsorption, as the site changes (reaction: Si₃H₈(g) → Si₂H₅* + SiH₃*; crystal: Ge; face: (001)-2×1; cover of the other sites: H; site's atoms: Ge and Sn)", "what_changes": "the site", "here": "at the two atoms of one dimer (bare Ge and bare Sn)"}], "method": {"slab": "The slab has 7 atomic layers, and was built at the bulk's r²SCAN+rVV10 lattice constants. Its lowest two layers are held, as is the underside's ending of H. The top's reconstruction and cover were chosen, and weren't tested against others. For this record DFT relaxed all but the 64 held atoms of the slab's 158 (SnGe₁₁₁H₄₆), in a periodic cell of 16.00 by 16.00 Å at 90° (2.56 nm²) that is 27.5 Å high.", "dft": "Plane-wave PAW DFT in our DFT code, with a cutoff of 510 eV (around which the plane waves fade out), the single k-point (0.25, 0.25), Gaussian smearing of 0.02 eV and a dipole correction. Each gas is one molecule in a box, at the same cutoff. Structures were converged on r²SCAN+rVV10's own forces, to 0.03 eV/Å unless a doubt says otherwise, by our optimiser, in which a learned potential only chooses the next point. Each energy is then a single point with a search for lower electronic states, magnetic ones included. The values in HSE06-D3(BJ), rev-vdW-DF2 and RPBE are such single points on r²SCAN+rVV10's structures, and not those methods' own minima or saddles. RPBE has no dispersion term, so can put a state that dispersion binds, as it does a large adsorbed molecule, far too high.", "search": "Paths were searched with the potential PET-MAD (PET-MAD-S 1.6, learned from r²SCAN without spin), with D3(BJ) added. From 2 choices of reacting atoms it relaxed 112 poses with the bonds half made, tried to climb from 19 of them to saddles, and drove the bonds from 26 other starts, and found 16 paths, repeats included. The choices were of these sorts: Si₂H₅ goes to the Ge atom and SiH₃ to the Sn atom; Si₂H₅ goes to the Sn atom and SiH₃ to the Ge atom. 2 of the lowest paths were then tried in DFT. The record gives one that runs downhill from the gas if there is one, and otherwise the lowest, preferring those without side reactions. Each saddle has a negative curvature in DFT, and was followed down on both sides. A lower path, or another reaction altogether, may exist. Any barrier between the gas and the path's start wasn't searched for in DFT.", "clusters": "A value “on a cluster” is the slab's in HSE06-D3(BJ), plus the named method's less HSE06-D3(BJ)'s on H20Ge8Si3Sn, which is cut from each structure around the reacting atoms, with H on its 12 cut bonds. A gas is its own cluster. Those runs are our DFT code's, all-electron and scalar-relativistic, with the functionals in x2c-TZVPPall with added diffuse functions, and with no counterpoise correction. Whatever the cluster leaves out, such as most of a molecule's binding by dispersion, stays the hybrid's. As a test of the cut, the change from r²SCAN+rVV10 to HSE06-D3(BJ) in the barrier differs by 0.05 eV between cluster and slab, or 14% of that value.", "zero_point_terms": "They are harmonic, from the vibrations of 17 atoms at and around the reacting bonds, with all the others held. Each is for r²SCAN+rVV10's own states, and needn't suit a method whose value is between others.", "warnings": "The optimiser's points go through the program's interface for dynamics, which can warn of a trajectory's energy whenever the search jumps to an unrelated structure. A real change of electronic state at a given structure shows against its single point, and is then listed as a doubt."}, "known_errors": ["This sort of step missed our check against measurements. Against 3 measured activation energies of hydrides' and HCl's sticking on Si(001) and Ge(001), with zero-point terms added and the lowest of our mechanisms for each, r²SCAN+rVV10 was off by 0.33 eV on average (98% of their mean size), and too low in each. On the same structures the error was 0.26 eV (77%) in HSE06-D3(BJ), 0.21 eV (62%) in rev-vdW-DF2, 0.19 eV (57%) in RPBE. An apparent activation energy of sticking is only a rough measure of the saddle's energy from the gas.", "In 94 random steps of this kind, a second search with two to four times the tries found a path more than 0.1 eV lower, or one with no barrier, in 6, where barriers averaged 1.0 eV. Six slower ones hadn't ended, and neither search can find a mechanism that wasn't among its routes.", "On our structures, mostly of non-metals, VASP's single points repeated 133 of r²SCAN+rVV10's barriers to 0.008 eV on average (1% of their mean size), and 159 reaction energies to 0.012 eV (1%). A finer k-mesh moved such values by under 0.01 eV on average (under 1%), and by 0.17 eV at most.", "Energies are electronic ones, extrapolated to no smearing, with no zero-point, thermal or entropy terms and no spin–orbit coupling. They hold for this slab and coverage, and the slab's size wasn't varied for this case."], "doubts": ["Some of these results are doubtful; see the notes after them."], "reacting_bonds": {"site_and_mechanism": "Si₂H₅ goes to the Ge atom and SiH₃ to the Sn atom", "bonds_to_form": ["Si159–Ge11", "Si160–Sn12"], "bonds_to_break": ["Si159–Si160"]}, "outcome": "One saddle was found on the path.", "values": [{"quantity": "barrier", "definition": "The energy of the saddle less that of the path's start.", "eV": {"r²SCAN+rVV10": 0.37, "HSE06-D3(BJ)": 0.3, "rev-vdW-DF2": 0.41, "RPBE": 0.71, "ωB97M-V on a cluster": 0.34}, "agreement": "The slab's 3 methods with dispersion span 0.11 eV, or 30% of r²SCAN+rVV10's value.", "zero_point_term_to_add_eV": {"r²SCAN+rVV10": 0.02}}, {"quantity": "saddle's energy from the gas", "definition": "The energy of the saddle less that of the reactants apart. It's negative where the saddle lies below the gas's level.", "eV": {"r²SCAN+rVV10": -0.22, "HSE06-D3(BJ)": -0.5, "rev-vdW-DF2": -0.13, "RPBE": 0.94, "ωB97M-V on a cluster": -0.38}, "agreement": "The slab's 3 methods with dispersion agree on the sign, and span 0.37 eV, or 168% of r²SCAN+rVV10's value. RPBE, without dispersion, has the opposite sign to r²SCAN+rVV10.", "zero_point_term_to_add_eV": {"r²SCAN+rVV10": 0.03}}, {"quantity": "reverse barrier, with further reactions", "definition": "The energy of the saddle less that of the path's end. It isn't that of the equation as written, since other bonds have changed too (in the path's end, Ge11–Si160 formed).", "eV": {"r²SCAN+rVV10": 0.3, "HSE06-D3(BJ)": 0.33, "rev-vdW-DF2": 0.22, "RPBE": 0.11, "ωB97M-V on a cluster": 0.39}, "agreement": "The slab's 3 methods with dispersion span 0.11 eV, or 37% of r²SCAN+rVV10's value.", "zero_point_term_to_add_eV": {"r²SCAN+rVV10": -0.02}}, {"quantity": "largest rise", "definition": "Each method's own largest rise from one state to a later one, between the reactants and the products, among the states that it calculated. In r²SCAN+rVV10 it's from the path's start to the saddle.", "eV": {"r²SCAN+rVV10": 0.37, "HSE06-D3(BJ)": 0.3, "rev-vdW-DF2": 0.41, "RPBE": 0.94, "ωB97M-V on a cluster": 0.34}, "agreement": "The slab's 3 methods with dispersion span 0.11 eV, or 30% of r²SCAN+rVV10's value.", "zero_point_term_to_add_eV": {"r²SCAN+rVV10": 0.02}}, {"quantity": "adsorption energy", "definition": "The energy of the path's start less that of the reactants apart. It's negative where the gas binds, before it reacts. Only places near the reacting sites were searched.", "eV": {"r²SCAN+rVV10": -0.59, "HSE06-D3(BJ)": -0.8, "rev-vdW-DF2": -0.53, "RPBE": 0.23, "ωB97M-V on a cluster": -0.72}, "agreement": "The slab's 3 methods with dispersion agree on the sign, and span 0.27 eV, or 46% of r²SCAN+rVV10's value. RPBE, without dispersion, has the opposite sign to r²SCAN+rVV10.", "zero_point_term_to_add_eV": {"r²SCAN+rVV10": 0.02}}, {"quantity": "reaction energy, with further reactions", "definition": "The energy of the path's end less that of the reactants apart. It's negative where the step releases energy. The product is the minimum in which this path ends, and may not be the lowest. It isn't that of the equation as written, since other bonds have changed too (in the path's end, Ge11–Si160 formed).", "eV": {"r²SCAN+rVV10": -0.52, "HSE06-D3(BJ)": -0.83, "rev-vdW-DF2": -0.34, "RPBE": 0.83, "ωB97M-V on a cluster": -0.77}, "agreement": "The slab's 3 methods with dispersion agree on the sign, and span 0.49 eV, or 94% of r²SCAN+rVV10's value. RPBE, without dispersion, has the opposite sign to r²SCAN+rVV10.", "zero_point_term_to_add_eV": {"r²SCAN+rVV10": 0.05}}, {"quantity": "reaction energy to the lowest product found", "definition": "The same equation's energy, to the lowest product of a separate search over sites and conformers, which a learned potential proposed and DFT relaxed. No path to that product was calculated. This case's series take this value. Its route or site, before it relaxed: Si₂H₅ goes to the Sn atom and SiH₃ to the Ge atom. In it Ge11 is bonded to Si160, Ge27, Ge23 and Sn12; Sn12 is bonded to Si159, Ge28, Ge24 and Ge11; Si159 is bonded to H169, H168, Si164 and Sn12; Si160 is bonded to H163, H161, H162 and Ge11.", "eV": {"r²SCAN+rVV10": -1.94, "HSE06-D3(BJ)": -2.21, "rev-vdW-DF2": -1.56, "RPBE": -0.78}, "agreement": "The slab's 3 methods with dispersion agree on the sign, and span 0.65 eV, or 34% of r²SCAN+rVV10's value. RPBE, without dispersion, has the same sign as r²SCAN+rVV10."}], "rate_constants": {"about": "log₁₀ of rates in s⁻¹ over one saddle at one site, by harmonic transition-state theory. Each takes its method's energies, and r²SCAN+rVV10's quantum vibrations of the atoms that the zero-point terms cover, with those under 50 cm⁻¹ raised to that. The spread is that of the methods with dispersion. It isn't the whole error, since tunnelling, other paths, anharmonic motion and the other atoms' entropy are left out. None is given where a barrier is too low for the theory, or from a molecule that the method binds by under 3kT. They haven't been checked against measurements, and aren't rates of growth or etching.", "tables": [{"of": "From the gas over the saddle. It's for a free site and an ideal gas at 1 Torr, and holds while adsorbed molecules mostly desorb again. None is given where they would mostly fill the site.", "rates": [{"celsius": 300, "log10_per_second": {"r²SCAN+rVV10": 1.4, "HSE06-D3(BJ)": 3.8, "rev-vdW-DF2": 0.5, "RPBE": -8.8, "ωB97M-V on a cluster": 2.8}, "spread_in_decades": 3.3}, {"celsius": 400, "log10_per_second": {"r²SCAN+rVV10": 1.2, "HSE06-D3(BJ)": 3.3, "rev-vdW-DF2": 0.5, "RPBE": -7.5, "ωB97M-V on a cluster": 2.4}, "spread_in_decades": 2.8}, {"celsius": 500, "log10_per_second": {"r²SCAN+rVV10": 1.1, "HSE06-D3(BJ)": 2.9, "rev-vdW-DF2": 0.5, "RPBE": -6.5, "ωB97M-V on a cluster": 2.2}, "spread_in_decades": 2.4}]}, {"of": "From the path's start over the saddle. The molecule can desorb instead, so this doesn't rank gases by how readily they react.", "rates": [{"celsius": 300, "log10_per_second": {"r²SCAN+rVV10": 8.3, "HSE06-D3(BJ)": 8.9, "rev-vdW-DF2": 8.0, "RPBE": null, "ωB97M-V on a cluster": 8.6}, "spread_in_decades": 0.9}, {"celsius": 400, "log10_per_second": {"r²SCAN+rVV10": 8.8, "HSE06-D3(BJ)": 9.4, "rev-vdW-DF2": 8.5, "RPBE": null, "ωB97M-V on a cluster": 9.1}, "spread_in_decades": 0.9}, {"celsius": 500, "log10_per_second": {"r²SCAN+rVV10": 9.2, "HSE06-D3(BJ)": 9.7, "rev-vdW-DF2": 8.9, "RPBE": null, "ωB97M-V on a cluster": 9.4}, "spread_in_decades": 0.8}]}]}, "states": {"about": "All of these are r²SCAN+rVV10's, unless a key names another method. An atom's number is its place in the cell, and a bonded neighbour is any atom within about 1.3 times the sum of the covalent radii, which at a saddle can be a mere contact. Energies count from the surface before the step, with any arriving gas far away. An imaginary wavenumber is from DFT's curvature along a direction that the optimiser's model gave, so its size is a lower limit. Stiff vibrations are the harmonic ones above 1300 cm⁻¹, of the atoms around the reacting bonds alone. Bader's charges are left out where their basins were doubtful, and on a slab with covalent bonds between like atoms, where their signs can mislead. Löwdin's are on another scale, and are too positive by the electrons that their orbitals miss, as their mean shows. A slab's gap and edges are those of the whole thin slab at its k-points, surface states and underside included, so they aren't the material's own. Those points omit Γ, so they can overstate even the slab's gap, and serve only to compare states. Where a molecule has no bound empty level, its LUMO is a state of its box. The dipole is the whole cell's, and is positive where its positive end is on top.", "in_order": [{"state": "the surface before the step", "is": "a minimum", "bonded_neighbours_Å": {"Ge11": "Ge23 2.43, Ge27 2.43, Sn12 2.73", "Sn12": "Ge28 2.71, Ge24 2.71, Ge11 2.73"}, "loewdin_charges_e": {"Ge11": 0.16, "Sn12": 0.08, "mean of all atoms": 0.03}, "gap_eV": {"r²SCAN+rVV10": 1.05, "HSE06-D3(BJ)": 1.43}, "band_edges_from_the_vacuum_eV": {"r²SCAN+rVV10": {"highest_filled": -5.06, "lowest_empty": -4.02}, "HSE06-D3(BJ)": {"highest_filled": -5.22, "lowest_empty": -3.79}}, "dipole_e_Å": 0.17}, {"state": "the arriving gas", "is": "a molecule of Si₃H₈", "lengths_Å": {"Si159–Si160": 2.34}, "stiff_vibrations_per_cm": [2191, 2198, 2209, 2213, 2217, 2218, 2220, 2222], "bonded_neighbours_Å": {"Si159": "H169 1.49, H168 1.49, Si160 2.34, Si164 2.34", "Si160": "H161 1.48, H163 1.49, H162 1.49, Si159 2.34"}, "loewdin_charges_e": {"Si159": 0.24, "Si160": 0.4, "mean of all atoms": 0.05}, "homo_lumo_gap_eV": {"r²SCAN+rVV10": 6.35, "HSE06-D3(BJ)": 6.88}}, {"state": "the path's start", "is": "a minimum", "energy_eV": -0.59, "lengths_Å": {"Si159–Ge11": 3.18, "Si160–Sn12": 4.54, "Si159–Si160": 2.34}, "stiff_vibrations_per_cm": [1852, 2205, 2212, 2214, 2225, 2227, 2231, 2231], "bonded_neighbours_Å": {"Ge11": "H169 1.88, Ge23 2.45, Ge27 2.45, Sn12 2.76", "Sn12": "Ge24 2.71, Ge28 2.71, Ge11 2.76", "Si159": "H168 1.49, H169 1.55, Si160 2.34, Si164 2.34", "Si160": "H162 1.48, H161 1.48, H163 1.48, Si159 2.34"}, "loewdin_charges_e": {"Ge11": 0.13, "Sn12": 0.05, "Si159": 0.3, "Si160": 0.41, "mean of all atoms": 0.03}, "gap_eV": {"r²SCAN+rVV10": 1.44, "HSE06-D3(BJ)": 1.85}, "dipole_e_Å": 0.53, "other_bonds_since_the_reactants": "Ge11–H169 formed"}, {"state": "the saddle", "is": "a saddle", "energy_eV": -0.22, "lengths_Å": {"Si159–Ge11": 2.83, "Si160–Sn12": 3.57, "Si159–Si160": 2.47}, "angles_deg": {"Si160–Si159–Ge11": 62, "Si159–Si160–Sn12": 117}, "imaginary_wavenumber_per_cm": 87, "stiff_vibrations_per_cm": [2107, 2194, 2212, 2213, 2219, 2226, 2243, 2256], "bonded_neighbours_Å": {"Ge11": "Ge27 2.46, Ge23 2.48, Si160 2.74, Si159 2.83, Sn12 2.84", "Sn12": "Ge24 2.69, Ge28 2.69, Ge11 2.84", "Si159": "H169 1.48, H168 1.49, Si164 2.35, Si160 2.47, Ge11 2.83", "Si160": "H161 1.48, H162 1.48, H163 1.50, Si159 2.47, Ge11 2.74"}, "loewdin_charges_e": {"Ge11": 0.04, "Sn12": 0.09, "Si159": 0.29, "Si160": 0.45, "mean of all atoms": 0.03}, "gap_eV": {"r²SCAN+rVV10": 1.32, "HSE06-D3(BJ)": 1.72}, "dipole_e_Å": 0.41}, {"state": "the path's end", "is": "a minimum", "energy_eV": -0.52, "lengths_Å": {"Si159–Ge11": 2.4, "Si160–Sn12": 3.16, "Si159–Si160": 3.24}, "stiff_vibrations_per_cm": [2149, 2187, 2207, 2208, 2211, 2216, 2228, 2235], "bonded_neighbours_Å": {"Ge11": "Si159 2.40, Si160 2.47, Ge27 2.47, Ge23 2.51, Sn12 3.19", "Sn12": "Ge24 2.66, Ge28 2.67, Ge11 3.19, Si160 3.16", "Si159": "H169 1.48, H168 1.49, Si164 2.34, Ge11 2.40", "Si160": "H161 1.48, H162 1.48, H163 1.49, Ge11 2.47, Sn12 3.16"}, "loewdin_charges_e": {"Ge11": -0.14, "Sn12": 0.2, "Si159": 0.32, "Si160": 0.46, "mean of all atoms": 0.03}, "gap_eV": {"r²SCAN+rVV10": 1.34, "HSE06-D3(BJ)": 1.71}, "dipole_e_Å": 0.3, "other_bonds_since_the_reactants": "Ge11–Si160 formed"}]}, "structures": {"about": "Positions in Å of the reacting groups and the atoms that hold them, with the vacuum along +z. The slab is periodic in its plane, so two bonded atoms may be printed a cell apart. The minima and saddles are r²SCAN+rVV10's.", "the path's start": "Ge11 8.95 7.99 15.12; Sn12 11.56 7.99 16.01; Ge23 8.10 5.96 14.04; Ge24 11.91 6.07 14.14; Ge27 8.10 10.03 14.05; Ge28 11.90 9.93 14.15; Si159 7.07 8.56 17.63; Si160 8.59 9.74 18.97; H161 9.13 8.81 19.99; H162 9.69 10.28 18.15; H163 7.86 10.85 19.64; Si164 5.84 6.85 18.67; H165 5.31 5.93 17.64; H166 6.76 6.11 19.57; H167 4.73 7.44 19.46; H168 6.24 9.42 16.75; H169 7.94 7.70 16.69", "the saddle": "Ge11 8.90 8.03 15.24; Sn12 11.64 8.00 15.97; Ge23 8.12 5.98 14.09; Ge24 11.91 6.06 14.12; Ge27 8.13 10.04 14.04; Ge28 11.91 9.94 14.12; Si159 6.53 8.21 16.79; Si160 8.71 8.46 17.94; H161 9.43 7.23 18.31; H162 9.56 9.66 17.76; H163 7.78 8.78 19.08; Si164 5.79 6.59 18.32; H165 5.06 5.53 17.59; H166 6.95 6.00 19.03; H167 4.89 7.24 19.31; H168 6.09 9.60 17.07; H169 6.08 7.86 15.42", "the path's end": "Ge11 8.60 8.05 15.49; Sn12 11.77 7.97 15.87; Ge23 8.19 5.99 14.13; Ge24 11.92 6.02 14.07; Ge27 8.16 10.03 14.08; Ge28 11.91 9.96 14.09; Si159 6.41 8.03 16.46; Si160 9.33 8.45 17.81; H161 9.90 7.25 18.45; H162 10.21 9.64 17.94; H163 8.06 8.78 18.54; Si164 6.03 6.19 17.86; H165 5.95 4.99 17.00; H166 7.16 6.02 18.81; H167 4.77 6.33 18.63; H168 6.10 9.35 17.08; H169 5.60 7.89 15.23"}, "notes_on_the_results": {"doubts": ["At the path's end both halves lie nearest to Ge11, for the atoms' sizes. So one hasn't wholly moved to its own site, and the way on to there wasn't calculated.", "By the path's end, Ge11–Si160 formed too. The equation doesn't show that, and the energies include it."]}, "run_times": ["relaxations with the learned potential PET-MAD and D3(BJ) (158 atoms): 48 s on 8 vCPUs (AMD EPYC).", "r²SCAN+rVV10 relaxation in our DFT code, with the learned potential PET-MAD choosing the steps, 9 runs (158 to 169 atoms): 99 to 1,493 s each on 16 vCPUs (AMD EPYC, Intel Xeon).", "r²SCAN+rVV10 single point in our DFT code, with a search for lower electronic states, 12 runs (158 to 169 atoms): 179 to 606 s each on 16 vCPUs (AMD EPYC, AMD EPYC 9755, Intel Xeon 6975P-C).", "search for the step's paths with the learned potential PET-MAD and D3(BJ) (169 atoms): 5,241 s on 16 vCPUs (Intel Xeon).", "r²SCAN+rVV10 relaxation of a molecule in our DFT code, with the learned potential PET-MAD choosing the steps (11 atoms): 22 s on 8 vCPUs (AMD EPYC).", "r²SCAN+rVV10 single point of a molecule in our DFT code, with a search for lower electronic states (11 atoms): 31 s on 8 vCPUs (AMD EPYC).", "r²SCAN+rVV10 search for saddles and their ends in our DFT code, with the learned potential PET-MAD choosing the steps (169 atoms): 2,539 s on 16 vCPUs (Intel Xeon).", "rev-vdW-DF2 single point of a molecule in our DFT code, with a search for lower electronic states (11 atoms): 13 s on 8 vCPUs (AMD EPYC).", "RPBE single point of a molecule in our DFT code, with a search for lower electronic states (11 atoms): 8 s on 8 vCPUs (AMD EPYC).", "HSE06-D3(BJ) single point of a molecule in our DFT code, with a search for lower electronic states (11 atoms): 28 s on 8 vCPUs (AMD EPYC).", "rev-vdW-DF2 single point in our DFT code, with a search for lower electronic states, 2 runs (158 to 169 atoms): 389 to 657 s each on 16 vCPUs (AMD EPYC 9755, Intel Xeon).", "RPBE single point in our DFT code, with a search for lower electronic states, 2 runs (158 to 169 atoms): 221 to 321 s each on 16 vCPUs (Intel Xeon).", "HSE06-D3(BJ) single point in our DFT code, with a search for lower electronic states, 2 runs (158 to 169 atoms): 40 to 43 s each on one H100.", "rev-vdW-DF2 single points on 3 structures in our DFT code, with a search for lower electronic states (169 atoms): 1,018 s on 16 vCPUs (Intel Xeon).", "RPBE single points on 3 structures in our DFT code, with a search for lower electronic states (169 atoms): 1,210 s on 16 vCPUs (Intel Xeon).", "HSE06-D3(BJ) single points on 3 structures in our DFT code, with a search for lower electronic states (169 atoms): 136 s on one H100.", "r²SCAN+rVV10 force constants by finite differences in our DFT code, 4 runs (158 to 169 atoms): 1,089 to 10,520 s each on 16 vCPUs (AMD EPYC, Intel Xeon).", "r²SCAN+rVV10 force constants by finite differences in our DFT code (11 atoms): 328 s on 8 vCPUs (AMD EPYC).", "search for the lowest product with the learned potential PET-MAD and D3(BJ) (169 atoms): 628 s on 16 vCPUs (AMD EPYC).", "ωB97M-V single point in our DFT code, with a search for lower electronic states (169 atoms): 134 s on one H100.", "single points of a molecule or a capped cluster in HSE06-D3(BJ), ωB97M-V, r²SCAN+rVV10, in a triple-zeta basis, in our DFT code, 2 runs (11 to 21 atoms): 5 to 44 s each on 8 vCPUs (AMD EPYC, AMD EPYC 9755).", "single points of a molecule or a capped cluster in HSE06-D3(BJ), ωB97M-V, r²SCAN+rVV10, in a triple-zeta basis, in our DFT code, 3 runs (32 atoms): 38 to 169 s each on 16 vCPUs (AMD EPYC, Intel Xeon)."]}